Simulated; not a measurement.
{"formula": "SrRhTeO6", "space_group": "P312", "property": "surface energy and band edges", "of": {"face": "(0 0 0 1)", "termination": "half a plane of Sr, with 3 O at 1.61 Å beneath it as cut"}, "method": {"name": "r²SCAN on a slab, with HSE06 for the band edges that are marked so", "program": "dft", "known_error": "Magnets with a gap are untested, and on ten faces of other crystals ionisation energies were on average 0.8 eV too low in r²SCAN and 0.4 eV off in HSE06, and up to 1.7 and 1.1 too low."}, "notes": ["The slab was started in the crystal's magnetic order, and no other was tried at the face.", "The moments are sizes, for each element's outermost atoms, however deep those lie. Each is within a sphere whose radius is about 0.4 of its atom's shortest bond, so a change in that bond at the face changes the value by that alone.", "The cut leaves half of one plane on each side, and a face that ends in a whole plane can have very different values.", "The cut breaks 12.8 Sr–O (2.51 to 2.56 Å) bonds per nm², for the two new faces together.", "The slab's atoms weren't shaken in DFT, so any distortion that orders the orbitals at the face may have been missed. In our tests with a U on six faces whose ions have a choice of orbitals, shaking lowered two surface energies, by 12 and 23%.", "The slab is bare and stoichiometric. A learned potential (PET-OMat) chose its cut and starting positions, from which r²SCAN relaxed it, with its middle held. A reconstruction may have been missed.", "The values leave out spin–orbit coupling.", "The remaining notes are on the crystal's structure and ground state.", "The magnetic orders were compared without spin–orbit coupling, which is strong on Rh, and can change which is lowest.", "r²SCAN can choose the wrong magnetic order, or give one to a crystal that really has none."], "caution": "The crystal's structure or ground state is in some doubt; see the notes after the results.", "structure": {"cell": {"a": 5.209, "c": 5.4}, "sites": [["Sr", "1a", 0, 0, 0], ["Rh", "1d", "1/3", "2/3", 0.5], ["Te", "1f", "2/3", "1/3", 0.5], ["O", "6l", 0.3778, 0.0073, 0.7012]], "relaxed_in": "r²SCAN", "starting_structure": "a calculated one, made by putting other elements into a structure from the Materials Project or the Crystallography Open Database and relaxing it with the learned potential PET-OMat", "slab": {"atoms": 54, "thickness_A": 16.2, "surface_cell": {"a": 5.26, "b": 8.93, "gamma": 90.0}}}, "values": {"surface_energy_J_per_m2": 0.89, "ionisation_energy_eV": 3.45, "electron_affinity_eV": 3.13, "ionisation_energy_hse06_eV": 4.51, "electron_affinity_hse06_eV": 2.71, "gap_at_face_eV": 0.32, "tensile_surface_stress_averaged_over_directions_N_per_m": -1.0, "outer_atoms_move_out_from_slab_middle_A": {"Sr": -0.48}, "moment_within_spheres_of_topmost_atoms_μB": {"Rh": 0.49}, "their_moment_within_spheres_in_the_crystal_μB": {"Rh": 0.51}}, "ground_state": {"method": "r²SCAN", "program": "dft", "energy_above_hull_meV_per_atom": 9, "magnetic_order": "ferromagnetic", "kind_of_order_is_decided_in_this_method": false}, "notes_on_the_results": {"notes": ["The remaining notes are on the crystal's structure and ground state.", "The magnetic order is undecided, since the lowest states are too close to rank with confidence.", "A distortion to a lower symmetry strains the crystal by up to 1.4% and shifts atoms by up to 0.05 Å, which is averaged out in the structure that is given.", "Without a U, the gap in r²SCAN of a compound with moments on an open d shell can be several times too narrow."]}, "run_times": {"this_property": ["The learned potential PET-OMat, first guess at the structure, which DFT may not use (9 atoms): 10 s on 4 vCPUs (AMD EPYC).", "The learned potential PET-OMat, screening and relaxations of candidate slabs, 3 runs (at most 96 atoms): from 91 s (1 face) to 7.7 min (13 faces) on 16 vCPUs (AMD EPYC), summing to 11 min.", "r²SCAN single point, 24 runs (spin-polarised): from 18 s (9 atoms, 288 k-points) to 16 min (90 atoms, 55 k-points, cell with vacuum) on 16 vCPUs, summing to 89 min.", "r²SCAN single point (9 atoms, 240 k-points, spin-polarised): 49 s on 4 vCPUs (AMD EPYC).", "r²SCAN relaxation in a fixed cell, 11 runs (spin-polarised, cell with vacuum): from 54 s (27 atoms, 15 k-points, 7 steps) to 13 min (90 atoms, 28 k-points, 8 steps) on 16 vCPUs, summing to 40 min.", "HSE06 single point with band energies (9 atoms, 63 k-points, bands at 6 k-points, spin-polarised): 48 s on 16 vCPUs (Intel Xeon).", "r²SCAN single point with band energies, 2 runs (9 atoms, bands at 1 k-point, spin-polarised): 10 s (63 k-points) and 20 s (180 k-points) on 4 vCPUs (AMD EPYC).", "r²SCAN single point with band energies (54 atoms, 24 k-points, bands at 22 k-points, spin-polarised, cell with vacuum): 2.8 min on 16 vCPUs (Intel Xeon).", "HSE06 single point, 4 runs (spin-polarised, cell with vacuum): from 3.0 min (27 atoms, 12 k-points) to 7.3 min (54 atoms, 8 k-points) on 16 vCPUs, summing to 18 min.", "Together these used 43 vCPU-hours.", "These runs were for 4 cuts of its faces together."]}}